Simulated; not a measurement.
{"formula": "CaPd3Cu8", "space_group": "P3m1", "property": "electric field gradients and quadrupole couplings", "method": {"name": "r²SCAN", "program": "our DFT code", "known_error": "In our tests on 74 crystals, 83 quadrupole couplings of various elements lay typically 10% from the measured ones, and within 25% four times in five, though small ones can be far off."}, "notes": ["The gradients are for atoms at rest. Vzz is the tensor's principal value of largest size. A coupling is the size of eQVzz/h, for the isotope's tabulated quadrupole moment Q (Stone, IAEA, INDC(NDS)-0833, 2021). A site's number counts its element's sites in the structure's order."], "caution": "Some of these results are doubtful; see the notes after them.", "structure": {"cell": {"a": 4.855, "c": 7.922}, "sites": [["Ca", "1a", 0, 0, 0], ["Pd", "1a", 0, 0, 0.3821], ["Pd", "1b", "1/3", "2/3", 0.4987], ["Pd", "1b", "1/3", "2/3", 0.8597], ["Cu", "1c", "2/3", "1/3", 0.4325], ["Cu", "1c", "2/3", "1/3", 0.9329], ["Cu", "3d", 0.4968, 0.5032, 0.1941], ["Cu", "3d", 0.8348, 0.1652, 0.6756]], "relaxed_in": "r²SCAN", "starting_structure": "a calculated one from the Alexandria database"}, "values": {"sites": {"Ca": {"Vzz_1e21_V_per_m2": 0.43, "asymmetry": 0.0, "isotope": "43Ca", "quadrupole_coupling_size_MHz": 0.424, "highest_NQR_line_MHz": 0.091}, "Pd1": {"Vzz_1e21_V_per_m2": 4.74, "asymmetry": 0.0, "isotope": "105Pd", "quadrupole_coupling_size_MHz": 75.7, "highest_NQR_line_MHz": 22.7}, "Pd2": {"Vzz_1e21_V_per_m2": -0.43, "asymmetry": 0.0, "isotope": "105Pd", "quadrupole_coupling_size_MHz": 6.87, "highest_NQR_line_MHz": 2.06}, "Pd3": {"Vzz_1e21_V_per_m2": -3.49, "asymmetry": 0.0, "isotope": "105Pd", "quadrupole_coupling_size_MHz": 55.7, "highest_NQR_line_MHz": 16.7}, "Cu1": {"Vzz_1e21_V_per_m2": -0.39, "asymmetry": 0.0, "Vzz_axis": "along c", "isotope": "63Cu", "quadrupole_coupling_size_MHz": 2.05, "highest_NQR_line_MHz": 1.02}, "Cu2": {"Vzz_1e21_V_per_m2": -3.26, "asymmetry": 0.0, "Vzz_axis": "along c", "isotope": "63Cu", "quadrupole_coupling_size_MHz": 17.3, "highest_NQR_line_MHz": 8.67}, "Cu3": {"Vzz_1e21_V_per_m2": 3.29, "asymmetry": 0.77, "Vzz_axis": "at right angles to c", "isotope": "63Cu", "quadrupole_coupling_size_MHz": 17.5, "highest_NQR_line_MHz": 9.59}, "Cu4": {"Vzz_1e21_V_per_m2": 2.02, "asymmetry": 0.58, "Vzz_axis": "towards a neighbouring Cu", "isotope": "63Cu", "quadrupole_coupling_size_MHz": 10.7, "highest_NQR_line_MHz": 5.67}}}, "ground_state": {"method": "r²SCAN", "program": "our DFT code", "energy_above_hull_meV_per_atom": 87, "magnetic_order": "none"}, "notes_on_the_results": {"notes": ["At Cu1, a coarser mesh of k-points changes the gradient by 10%.", "By Löwdin's projections, Cu2's d orbitals hold 9.79 electrons, and dxy + dx²−y² − (dxz + dyz)/2 − dz² is +0.02, with z along the axis of Vzz; Cu3's d orbitals hold 9.78 electrons, and dxy + dx²−y² − (dxz + dyz)/2 − dz² is −0.01, with z along the axis of Vzz; Cu4's d orbitals hold 9.79 electrons, and dxy + dx²−y² − (dxz + dyz)/2 − dz² is +0.01, with z along the axis of Vzz. These counts move charge from anions to cations, so they compare only between sites with like neighbours, and to about 0.03 electron. A positive imbalance makes Vzz more positive, but uneven p orbitals, which aren't counted, often outweigh it.", "The gradient at Pd1, Pd2 and Pd3 is what is left of large parts that cancel. In our repeats of gradients over 0.3 × 10²¹ V/m² that passed our other checks, our DFT code's and VASP's sizes differed by over a quarter at 3 of 36 sites of Pd and 12 of 55 of Pt.", "At Ca, Pd1, Pd2 and Pd3, a coarser mesh of k-points may change the gradient by up to a quarter, or by 0.04 × 10²¹ V/m² where it is small."]}, "run_times": {"this_property": ["Our DFT code, r²SCAN single point with electric field gradients (12 atoms, 1,352 k-points): 30 s on 16 vCPUs (Intel Xeon).", "Our DFT code, r²SCAN single point with electric field gradients (12 atoms, 700 k-points): 46 s on 4 vCPUs (AMD EPYC).", "Our DFT code, r²SCAN single point (12 atoms, 700 k-points): 3.0 min on 4 vCPUs (Intel Xeon).", "Together these used 23 vCPU-minutes."]}}